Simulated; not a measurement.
{"formula": "AgAuTeSe3", "space_group": "P2_1/m", "property": "dielectric response", "method": {"name": "r²SCAN perturbation theory for the field, and r²SCAN+rVV10 finite displacements for the vibrations, at 0 K", "program": "dft", "known_error": "In our tests against measurements, in r²SCAN, electronic permittivities were typically 5% off (81 crystals)."}, "notes": ["HSE06, or a U, can also open a gap in a crystal that is really a metal, and an insulator's response then doesn't apply to it.", "The remaining notes are on the crystal's structure and ground state.", "The ground state's two gaps alone don't show whether spin–orbit coupling has inverted the bands.", "r²SCAN+rVV10 puts Cu's and Ag's filled d levels too high, so such a compound's gap is typically 0.6 to 1.1 eV too narrow, and can close."], "structure": {"cell": {"a": 4.437, "b": 7.856, "c": 8.646, "beta": 96.69}, "sites": [["Ag", "2e", 0.4893, 0.25, 0.6482], ["Au", "2a", 0, 0, 0], ["Te", "2e", 0.3828, 0.25, 0.9502], ["Se", "2e", 0.3977, 0.25, 0.35], ["Se", "4f", 0.0628, 0.0102, 0.2923]], "relaxed_in": "r²SCAN+rVV10", "starting_structure": "a calculated one, made by putting other elements into a structure from the Materials Project or the Crystallography Open Database and relaxing it with the learned potential PET-OMat"}, "values": {"static_permittivity": null, "electronic_permittivity": null, "ionic_permittivity": null, "refractive_index": null, "principal_refractive_indices": null, "birefringence": null, "reflectance_below_the_gap": null, "electronic_polarisability_Å3_per_formula_unit": null, "static_permittivity_tensor": null, "electronic_permittivity_tensor": null, "born_charges_e": null, "infrared_active_frequencies_cm-1": null, "permittivity_that_each_adds": null, "other_optical_frequencies_cm-1": null, "highest_polar_longitudinal_frequency_cm-1": null}, "ground_state": {"method": "r²SCAN+rVV10", "program": "dft", "energy_above_hull_meV_per_atom": 36, "magnetic_order": "none"}, "notes_on_the_results": {"notes": ["No permittivity is given. In r²SCAN+rVV10 the crystal has no gap, so it screens a steady field completely.", "The crystal has no gap in r²SCAN+rVV10, and a separate run found one of 0.23 eV in HSE06. Band gap in HSE06, with spin–orbit coupling: 0.27 eV, against 0.23 eV without it. With it the least direct gap is 1.06 eV."]}}